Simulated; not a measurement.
{"formula": "KNaSnF6", "space_group": "P312", "property": "band gap", "method": {"name": "HSE06, without phonons or spin–orbit coupling, but for the values that name the coupling", "program": "dft"}, "notes": ["The change that spin–orbit coupling makes to the gap is from HSE06 made self-consistent with it."], "values": {"band_gap_eV": 7.95, "gap_type": "indirect", "valence_top_at": "M", "conduction_bottom_at": "Γ", "least_direct_gap_eV": 8.02, "least_direct_gap_at": "Γ", "band_gap_with_spin_orbit_eV": 7.95, "least_direct_gap_with_spin_orbit_eV": 8.02}, "structure": {"cell": {"a": 5.753, "c": 5.416}, "sites": [["K", "1a", 0, 0, 0], ["Na", "1d", "1/3", "2/3", 0.5], ["Sn", "1f", "2/3", "1/3", 0.5], ["F", "6l", 0.39, 0.041, 0.7041]], "relaxed_in": "r²SCAN", "starting_structure": "a calculated one from the Alexandria database"}, "ground_state": {"method": "r²SCAN", "program": "dft", "energy_above_hull_meV_per_atom": 17, "band_gap_eV": 6.52, "band_gap_with_spin_orbit_eV": 6.52, "magnetic_order": "none"}, "notes_on_the_results": {"notes": ["The remaining notes are on the crystal's structure and ground state.", "The crystal lies 17 meV per atom above another structure of this formula, a measured one (COD 1534502) in space group Pna2_1."], "on_the_method": {"known_error": "In our tests on 19 halides to which it gave over 6 eV, HSE06 was 2 eV narrower than the measured gap on average."}}, "run_times": {"this_property": ["HSE06 single point (9 atoms, 4×4×4 k-mesh): 30 s on 16 vCPUs (Intel Xeon).", "HSE06 single point with band energies (9 atoms, 3×3×3 k-mesh, bands at 1 k-point): 8 s on 16 vCPUs (Intel Xeon).", "HSE06+SOC single point with band energies (9 atoms, 3×3×3 k-mesh, bands at 1 k-point): 55 s on 16 vCPUs (Intel Xeon).", "Together these used 25 vCPU-minutes."]}}